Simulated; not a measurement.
{"material": "amorphous SiO₂/largely crystalline HfO₂ with an oxide layer of 50% Sc and 50% Sr", "family": "dipole layers between amorphous silica and largely crystalline hafnia", "design": {"dopant": "Sr", "codopant": "Sc", "share": 50}, "added_cations_1e14_per_cm2": {"Sc": 3.63, "Sr": 3.63}, "method": "Learned potentials made this structure. NEP89 quenched the two films, and PET-MAD relaxed them, and then, with every mass set to 25 u, melted the middle of the stack at 5000 K, held it at 3200 K for 4.5 ps, cooled it to 1400 K in 9 ps and then to 100 K, and relaxed it. r²SCAN at 500 eV (PAW, Γ point, dipole correction) then relaxed it for up to 12 steps, towards 0.12 eV/Å. Atoms tagged 0 stayed where the potentials put them, and those tagged 2 moved as one body. The undoped stacks' and crystalline oxides' values were calculated beforehand in the DFT code, with the same PAW files. A threshold shift is the vacuum step of a blank, which is the same stack with a layer of HfO₂, less this stack's.", "check_against_measurements": "This method missed its check: for six elements, differences between mean shifts were 0.32 V off, where 0.25 was allowed and predicting no change gives 0.44. That supports a large change's direction, and not its size. The other quantities are unchecked. Measured with Sc alone, in other stacks: −0.05 V for a whole film of its oxide, with fixed charge taken out (Adachi et al., ECS Transactions 11(4), 157, 2007). Measured with Sr alone, in other stacks: the most negative of five caps of unknown dose (Kirsch et al., Applied Physics Letters, 2008), whose shifts were 0.25 to 0.6 V in size (Sivasubramani et al., VLSI Symposium 2007).", "limits": "There is no silicon channel, gate metal or fixed charge, and the layer was put at the interface by hand. The potentials have no explicit long-range electrostatics. PET-MAD's energies favour large dipoles more than r²SCAN's do, so it probably exaggerates differences between layers. The slab's free faces can set its gap. The melt's height is fixed by an assumed volume for each oxide, which the added thickness mostly repeats.", "note": "This is one small glass. Its step scatters from glass to glass by 0.6 to 1.2 V, depending on the layer, so only the mean of many is a prediction. A state's shares are as the DFT code divides it among the atoms, and another division would give other shares.", "zero_of_the_shifts": "The blank only adds HfO₂ to HfO₂, which should shift nothing, yet its vacuum step lies 0.26 ± 0.05 V from that of the stack with no layer, for an unknown cause. So the zero of these shifts is unsure by about that much, and those from the blank were mostly more negative than the measured ones.", "threshold_shift_of_all_cells_V": {"mean": -0.715, "standard_error": 0.079, "cells": 128, "mean_from_the_stack_with_no_layer": -0.45}, "r2SCAN": {"vacuum_step_hafnia_less_silica_eV": -0.51, "slab_gap_eV": 3.612, "highest_filled_state_shares": {"Si": 0.0, "O": 0.94, "Hf": 0.06, "Sr": 0.0, "Sc": 0.0}, "lowest_empty_state_shares": {"Si": 0.0, "O": 0.43, "Hf": 0.57, "Sr": 0.0, "Sc": 0.0}, "threshold_shift_V": -0.651, "largest_force_left_eV_per_angstrom": 0.103, "dopants": {"Sc": {"effective_coordination_number": 4.78, "oxygen_bond_angstrom": 2.058, "share_of_its_oxygens_on_Si": 0.27, "share_of_its_oxygens_on_Hf": 0.67}, "Sr": {"effective_coordination_number": 5.44, "oxygen_bond_angstrom": 2.542, "share_of_its_oxygens_on_Si": 0.43, "share_of_its_oxygens_on_Hf": 0.62}}, "Si_O_Si_bridges": 44, "oxygens_on_one_Si": 8, "O_O_bonds": 0}, "structure_from_the_learned_potentials": {"cell_angstrom": [10.5, 10.5, 29.0], "elements": "Si Si O O Si O Si O Si Si O O O O O O Si O O Si O O Si O O O O O Si O O O O Si O O Si Si O O Si O Si Si O O Si Si O O O O O O Si O O O O O O O Si O O Si O Si Si O O Si O O O O O O Hf O Hf O O O Hf O O O O O O O Hf O O Hf O O O Hf O Hf Hf Hf Hf O Hf O Hf Hf O Hf O O O O O Hf O O Hf Hf O O Hf Hf O O O O O O O O O Hf Hf O O O Hf O Hf Hf Sr O Sc Sr Sc O O O Sr O O O Sc O Sc Sr O O", "tags": "010100001110000111011110010011111110011000011100010101100011100111101110222111122111211111221222111121221221211221212112212121111211122211211112111111111111111111", "positions_angstrom": [[4.026, 0.804, 6.036], [7.998, 3.254, 12.066], [7.85, 9.579, 5.19], [7.943, 6.734, 9.888], [6.425, 9.243, 5.948], [7.815, 1.216, 8.404], [9.622, 6.257, 5.865], [5.628, 2.714, 8.683], [4.498, 7.424, 10.622], [2.682, 2.525, 10.619], [5.542, 7.826, 16.224], [0.784, 2.546, 5.345], [5.471, 4.987, 5.396], [0.204, 5.222, 5.165], [9.85, 6.064, 7.484], [3.29, 7.373, 9.589], [6.808, 1.946, 9.504], [1.881, 9.566, 9.032], [6.724, 6.075, 7.457], [6.592, 6.37, 9.038], [0.01, 4.39, 9.635], [3.635, 3.694, 10.048], [0.279, 4.218, 11.218], [9.876, 7.841, 5.518], [8.093, 5.905, 5.356], [4.355, 8.877, 11.398], [2.8, 4.302, 5.284], [1.184, 4.244, 7.358], [4.754, 7.214, 14.976], [5.93, 0.953, 10.477], [1.112, 6.7, 8.897], [1.979, 1.796, 9.366], [7.848, 1.998, 13.075], [4.765, 4.023, 8.945], [5.781, 5.087, 9.588], [3.598, 0.368, 7.569], [8.024, 10.09, 8.313], [1.828, 8.011, 9.533], [5.727, 7.64, 9.561], [4.524, 2.376, 5.88], [1.084, 0.961, 5.648], [5.212, 10.276, 5.564], [9.383, 9.387, 5.76], [8.001, 8.12, 10.783], [9.602, 3.563, 12.026], [3.396, 1.276, 11.418], [1.238, 4.073, 5.746], [2.177, 0.593, 8.358], [4.113, 4.438, 7.537], [5.074, 2.796, 12.429], [6.049, 7.687, 5.549], [4.604, 6.302, 11.741], [2.629, 0.649, 5.167], [8.2, 9.396, 9.787], [5.042, 1.363, 11.783], [6.734, 9.429, 7.55], [9.28, 9.691, 7.365], [1.032, 0.646, 7.236], [7.678, 2.856, 10.487], [1.584, 3.287, 11.505], [1.232, 8.155, 11.058], [10.432, 10.447, 5.067], [4.257, 4.004, 5.979], [5.392, 0.196, 12.883], [7.22, 4.574, 12.49], [0.273, 7.277, 12.054], [9.269, 7.822, 11.759], [0.467, 5.274, 8.378], [5.494, 9.109, 12.532], [6.926, 8.558, 11.987], [4.924, 8.445, 13.881], [6.55, 6.152, 5.863], [5.678, 10.016, 23.122], [8.143, 8.597, 21.779], [3.128, 10.14, 23.235], [6.039, 3.005, 15.151], [2.741, 0.51, 14.816], [8.17, 8.386, 17.67], [9.436, 7.976, 19.264], [0.151, 10.167, 23.278], [9.979, 1.593, 22.925], [7.376, 10.334, 15.52], [0.274, 8.258, 21.091], [2.182, 6.294, 19.372], [9.746, 4.93, 22.792], [3.174, 7.061, 15.334], [5.646, 5.927, 14.619], [9.787, 10.032, 18.993], [3.798, 2.64, 16.48], [0.514, 4.966, 21.229], [3.239, 6.797, 23.162], [8.168, 4.745, 21.608], [6.112, 1.791, 19.206], [0.743, 3.256, 23.071], [8.612, 6.623, 23.253], [6.899, 10.201, 21.552], [0.091, 0.092, 13.745], [9.369, 3.678, 18.347], [5.462, 5.405, 21.038], [2.354, 6.854, 17.348], [5.707, 1.541, 21.316], [4.022, 9.193, 19.28], [4.382, 8.479, 22.673], [2.072, 3.252, 21.546], [8.276, 10.463, 17.562], [2.895, 8.506, 21.259], [1.784, 10.203, 21.628], [0.489, 1.411, 21.298], [4.434, 1.293, 22.926], [3.016, 2.18, 18.216], [7.168, 3.17, 20.116], [9.805, 8.272, 22.83], [0.552, 6.682, 23.134], [10.085, 10.058, 16.425], [2.973, 5.044, 21.318], [2.892, 8.909, 17.518], [5.96, 1.983, 23.933], [4.035, 5.213, 19.418], [0.525, 7.893, 18.033], [8.83, 3.202, 23.634], [7.108, 6.571, 21.735], [7.983, 4.7, 19.171], [8.218, 1.113, 22.204], [7.449, 6.989, 19.793], [4.502, 5.18, 22.827], [6.349, 7.416, 17.995], [7.341, 0.181, 19.602], [1.489, 1.256, 17.262], [6.563, 5.304, 17.806], [3.659, 3.257, 22.996], [5.696, 9.31, 18.218], [4.279, 0.738, 18.74], [3.712, 5.304, 17.418], [5.731, 7.009, 23.109], [2.912, 1.388, 21.404], [1.866, 6.707, 21.564], [7.555, 1.79, 15.041], [1.994, 3.453, 19.418], [6.191, 4.536, 23.613], [4.582, 7.167, 19.025], [0.55, 1.213, 15.272], [1.011, 5.514, 16.836], [1.012, 9.88, 17.926], [7.02, 3.05, 22.694], [4.819, 10.276, 16.155], [4.624, 3.305, 19.073], [3.295, 2.435, 14.522], [1.492, 5.272, 14.459], [0.49, 4.711, 18.638], [0.569, 5.691, 11.846], [2.091, 10.164, 19.631], [0.625, 7.603, 13.564], [9.106, 8.899, 14.449], [9.632, 6.013, 19.299], [6.951, 1.54, 17.393], [1.396, 2.882, 14.588], [5.018, 4.388, 16.054], [5.353, 8.888, 20.924], [5.303, 4.787, 12.922], [2.146, 9.657, 13.006], [3.749, 4.368, 14.301], [9.286, 2.019, 15.857]]}, "structure_after_r2SCAN": {"cell_angstrom": [10.5, 10.5, 29.0], "elements": "Si Si O O Si O Si O Si Si O O O O O O Si O O Si O O Si O O O O O Si O O O O Si O O Si Si O O Si O Si Si O O Si Si O O O O O O Si O O O O O O O Si O O Si O Si Si O O Si O O O O O O Hf O Hf O O O Hf O O O O O O O Hf O O Hf O O O Hf O Hf Hf Hf Hf O Hf O Hf Hf O Hf O O O O O Hf O O Hf Hf O O Hf Hf O O O O O O O O O Hf Hf O O O Hf O Hf Hf Sr O Sc Sr Sc O O O Sr O O O Sc O Sc Sr O O", "tags": "010100001110000111011110010011111110011000011100010101100011100111101110222111122111211111221222111121221221211221212112212121111211122211211112111111111111111111", "positions_angstrom": [[4.026, 0.804, 6.036], [8.097, 3.404, 11.923], [7.85, 9.579, 5.19], [7.952, 6.79, 9.848], [6.425, 9.243, 5.948], [7.815, 1.216, 8.404], [9.622, 6.257, 5.865], [5.628, 2.714, 8.683], [4.569, 7.501, 10.694], [2.723, 2.564, 10.607], [5.834, 8.295, 16.24], [0.784, 2.546, 5.345], [5.471, 4.987, 5.396], [0.204, 5.222, 5.165], [9.85, 6.064, 7.484], [3.293, 7.333, 9.758], [6.884, 2.046, 9.486], [1.923, 9.551, 9.007], [6.724, 6.075, 7.457], [6.59, 6.41, 9.036], [0.063, 4.472, 9.692], [3.664, 3.733, 10.036], [0.389, 4.332, 11.277], [9.876, 7.841, 5.518], [8.093, 5.905, 5.356], [4.456, 9.008, 11.392], [2.8, 4.302, 5.284], [1.184, 4.244, 7.358], [5.052, 7.586, 15.029], [6.064, 1.196, 10.612], [1.147, 6.722, 8.871], [2.013, 1.788, 9.381], [7.81, 2.184, 12.95], [4.791, 4.047, 8.94], [5.79, 5.12, 9.583], [3.598, 0.368, 7.569], [8.024, 10.09, 8.313], [1.858, 8.013, 9.573], [5.709, 7.677, 9.525], [4.524, 2.376, 5.88], [1.084, 0.961, 5.648], [5.212, 10.276, 5.564], [9.383, 9.387, 5.76], [8.097, 8.153, 10.762], [9.693, 3.665, 12.043], [3.53, 1.392, 11.411], [1.238, 4.073, 5.746], [2.177, 0.593, 8.358], [4.113, 4.438, 7.537], [5.018, 2.961, 12.681], [6.049, 7.687, 5.549], [4.78, 6.449, 11.866], [2.629, 0.649, 5.167], [8.281, 9.429, 9.768], [5.127, 1.58, 11.884], [6.734, 9.429, 7.55], [9.28, 9.691, 7.365], [1.032, 0.646, 7.236], [7.839, 3.018, 10.328], [1.649, 3.341, 11.491], [1.284, 8.251, 11.097], [10.432, 10.447, 5.067], [4.257, 4.004, 5.979], [5.517, 0.365, 12.892], [7.322, 4.753, 12.244], [0.347, 7.383, 12.112], [9.34, 7.805, 11.725], [0.467, 5.274, 8.378], [5.649, 9.302, 12.456], [7.02, 8.675, 11.897], [5.184, 8.718, 13.867], [6.55, 6.152, 5.863], [6.232, 10.737, 23.099], [8.698, 9.318, 21.756], [3.682, 10.861, 23.212], [6.609, 3.75, 14.99], [3.052, 0.903, 14.78], [8.699, 8.848, 17.529], [9.916, 8.577, 19.211], [0.705, 10.888, 23.255], [10.534, 2.314, 22.902], [7.736, 10.921, 15.623], [0.822, 8.936, 21.064], [2.699, 6.999, 19.349], [10.301, 5.651, 22.769], [3.44, 7.592, 15.306], [5.967, 6.319, 14.718], [10.181, 10.592, 19.074], [4.374, 2.925, 16.464], [1.082, 5.642, 21.197], [3.793, 7.518, 23.14], [8.722, 5.466, 21.585], [6.658, 2.562, 19.182], [1.297, 3.977, 23.049], [9.167, 7.344, 23.23], [7.453, 10.922, 21.529], [0.445, 0.325, 13.892], [9.945, 4.285, 18.451], [6.02, 6.075, 21.014], [2.764, 7.52, 17.323], [6.262, 2.262, 21.293], [4.611, 9.866, 19.222], [4.937, 9.2, 22.65], [2.627, 3.973, 21.523], [8.482, 10.986, 17.656], [3.45, 9.227, 21.236], [2.338, 10.924, 21.606], [1.041, 2.146, 21.272], [4.989, 2.014, 22.903], [3.534, 2.669, 18.235], [7.711, 3.864, 20.186], [10.359, 8.993, 22.807], [1.107, 7.404, 23.111], [10.345, 10.957, 16.583], [3.527, 5.765, 21.296], [3.377, 9.573, 17.556], [6.514, 2.704, 23.911], [4.558, 5.879, 19.371], [0.97, 8.605, 17.872], [9.384, 3.924, 23.611], [7.663, 7.292, 21.713], [8.57, 5.354, 19.222], [8.772, 1.834, 22.181], [7.987, 7.69, 19.759], [5.056, 5.901, 22.804], [6.857, 7.956, 17.926], [7.78, 0.876, 19.588], [1.97, 1.899, 17.208], [7.136, 5.913, 17.859], [4.213, 3.978, 22.974], [6.323, 9.96, 18.083], [4.911, 1.379, 18.853], [4.229, 6.036, 17.388], [6.285, 7.73, 23.087], [3.467, 2.109, 21.382], [2.42, 7.428, 21.542], [7.972, 2.353, 14.97], [2.674, 4.13, 19.394], [6.745, 5.257, 23.591], [5.161, 7.832, 19.063], [0.929, 1.714, 15.171], [1.471, 6.093, 16.929], [1.396, 10.608, 17.99], [7.574, 3.771, 22.671], [5.161, 10.682, 15.953], [5.199, 3.998, 18.799], [3.703, 2.814, 14.45], [1.792, 5.626, 14.577], [1.063, 5.33, 18.752], [0.713, 5.792, 11.929], [2.62, 10.952, 19.581], [0.689, 7.781, 13.615], [9.514, 9.274, 14.888], [10.204, 6.65, 19.347], [7.597, 2.322, 17.396], [1.842, 3.286, 14.362], [5.417, 4.747, 16.196], [5.91, 9.602, 20.897], [5.604, 5.031, 13.135], [2.408, 9.752, 13.166], [4.082, 4.769, 14.562], [9.782, 2.886, 15.201]]}, "run_times": ["melt and quench of 2 cells with the learned potential PET-MAD, 64 runs (162 atoms): 1,805 to 4,701 s each on 4 vCPUs (AMD EPYC, Intel Xeon).", "r²SCAN relaxation, 128 runs (162 atoms): 118 to 1,779 s each on 16 vCPUs (AMD EPYC, Intel Xeon).", "HSE06 single point, 4 runs (162 atoms): 430 to 992 s each on 16 vCPUs (AMD EPYC, Intel Xeon)."]}